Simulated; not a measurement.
{"formula": "CsRbAl2As2O7", "space_group": "Imm2", "property": "effective masses", "method": {"name": "r²SCAN without spin–orbit coupling or phonons, as the bare bands' conductivity masses, averaged over each edge's carriers at 300 K", "program": "The DFT code and BoltzTraP2 26.3.1", "known_error": "We have no test on bands as narrow as its holes', whose masses depend strongly on the functional, and whose real carriers often hop as small polarons, while in our tests the electrons' masses of 12 semiconductors were 8% off HSE06's."}, "notes": ["A carrier's mass is the harmonic mean over directions.", "The distance to the next band is the least at one k-point, among the states within 0.1 eV of the edge.", "Values are capped at 50 mₑ. A heavier mass is only rough, and the interpolation's noise can make it far too light.", "Coordinates of k are in the reciprocal axes of the conventional cell.", "The remaining notes are on the crystal's structure and ground state.", "The gap in r²SCAN is typically 20 to 30% too narrow, by our tests."], "structure": {"cell": {"a": 5.498, "b": 9.81, "c": 8.817}, "sites": [["Cs", "2a", 0, 0, 0], ["Rb", "2b", 0, 0.5, 0.1487], ["Al", "4d", 0, 0.3361, 0.741], ["As", "4d", 0, 0.204, 0.4153], ["O", "2b", 0, 0.5, 0.8128], ["O", "4d", 0, 0.3428, 0.5409], ["O", "8e", 0.2424, 0.2598, 0.2981]], "relaxed_in": "r²SCAN", "starting_structure": "a calculated one from the Open Quantum Materials Database"}, "values": {"electron_mass_mₑ": 1.2, "electron_masses_by_direction_mₑ": {"along a": 0.82, "along b": 1.2, "along c": 2.4}, "electron_density_of_states_mass_mₑ": 1.9, "effective_density_of_conduction_states_at_300_K_per_cm3": 6.7e+19, "conduction_bottom_at": "near k = (0, 0, 0.77)", "distance_to_the_next_conduction_band_eV": 0.93, "hole_mass_mₑ": 3.4, "hole_masses_by_direction_mₑ": {"along b": 1.4, "along a": 5.0, "along c": "over 50"}, "hole_density_of_states_mass_mₑ": 8.0, "effective_density_of_valence_states_at_300_K_per_cm3": 5.7e+20, "valence_top_at": "zone-boundary point k = (0.5, 0, 0.5)", "distance_to_the_next_valence_band_eV": 0.5}, "ground_state": {"method": "r²SCAN", "program": "dft", "energy_above_hull_meV_per_atom": 9, "magnetic_order": "none"}, "notes_on_the_results": {"notes": ["Holes, whose edge lies at the zone-boundary point k = (0.5, 0, 0.5): 1.45 mₑ along b, 5.00 along a and 320 along c, with a harmonic mean of 3.35. Their density-of-states mass, with all bands and valleys, is 8.01 mₑ. At the edge's own wavevector, the next band lies 0.68 eV lower. Among the states within 0.1 eV of the edge, that vertical distance falls to about 0.50 eV."]}, "run_times": {"this_property": ["r²SCAN single point with band energies, 2 runs (13 atoms, 45 k-points): 15 s (bands at 1 k-point) and 36 s (bands at 51 k-points) on 4 vCPUs (Intel Xeon).", "r²SCAN single point with band energies, 4 runs (13 atoms, 45 k-points): from 18 s (bands at 290 k-points) to 31 s (bands at 320 k-points) on 16 vCPUs (Intel Xeon), summing to 91 s.", "BoltzTraP2, band interpolation and Boltzmann transport (13 atoms, 2 bands, 551 irreducible k-points): 5 s on 4 vCPUs (AMD EPYC).", "Together these used 28 vCPU-minutes."]}}